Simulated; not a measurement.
{"formula": "LaIr2O6", "space_group": "P-31m", "property": "refractive index and optical absorption", "method": {"name": "r²SCAN by independent particles, moved to HSE06's gap, without excitons, local fields, phonons or spin–orbit coupling", "program": "The DFT code (and the DFT code for the ground state's spin–orbit coupling)", "known_error": "In our test on PbTe, whose gap spin–orbit coupling nearly closes, this method falsely made it a solar cell of 28% efficiency."}, "notes": ["Spin–orbit coupling, which is left out, may change the gap and this spectrum.", "The onsets share the error of HSE06's gap. In our one test on a magnet of a 4d or 5d metal HSE06's gap was about 2 eV wider than the measured one, and in 44 magnetic insulators of 3d metals it missed by 0.7 eV on average.", "The remaining notes are on the crystal's structure and ground state.", "The ground state's two gaps alone don't show whether spin–orbit coupling has inverted the bands.", "With spin–orbit coupling a gap in r²SCAN is usually too narrow, unless the bands are inverted, so it needn't be nearer the real one than the gap without.", "The magnetic orders were compared without spin–orbit coupling, which is strong on Ir, and can change which is lowest.", "r²SCAN can choose the wrong magnetic order, or give one to a crystal that really has none."], "caution": "Some of these results are doubtful; see the notes after them.", "values": {"refractive_index_at_long_wavelengths": 3.74, "electronic_permittivity": 14.4, "refractive_index_at_589_nm": 1.18, "refractive_index_at_589_nm_by_polarisation": {"across c": 0.76, "along c": 2.03}, "birefringence_at_long_wavelengths": 1.407, "birefringence_at_589_nm": 1.271, "abbe_number": null, "onset_of_direct_absorption_at_1_per_μm_eV": 0.88, "onset_above_band_gap_eV": 0.13, "onset_of_direct_absorption_at_10_per_μm_eV": 0.95, "direct_absorption_at_589_nm_per_μm": 7.3, "efficiency_of_an_ideal_solar_cell_0.5_μm_thick_by_direct_absorption_percent": 20.7}, "structure": {"cell": {"a": 5.264, "c": 5.112}, "sites": [["La", "1a", 0, 0, 0], ["Ir", "2d", "1/3", "2/3", 0.5], ["O", "6k", 0.3663, 0, 0.2927]], "relaxed_in": "r²SCAN", "starting_structure": "a calculated one from the Alexandria database"}, "ground_state": {"method": "r²SCAN", "program": "The DFT code, and the DFT code for spin–orbit coupling, in r²SCAN's locally collinear form", "energy_above_hull_meV_per_atom": 56, "magnetic_order": "antiferromagnetic"}, "notes_on_the_results": {"notes": ["Spin–orbit coupling takes much of r²SCAN's gap, so this spectrum, which lacks it, may be far from the real one.", "Every transition is moved up by 0.42 eV, which makes the least direct gap 0.81 eV, as in HSE06. The band gap in HSE06 is 0.74 eV, and without phonons nothing is absorbed between the two.", "The transition across r²SCAN's least direct gap is forbidden or nearly so: its Kane energy 2|p|²/m is under 0.01 eV. No transition at that point up to 3.0 eV higher has a mean Kane energy of 1 eV.", "Some polarisation reaches 1 per μm at 0.85 eV, and at 0.94 eV all of them do, a spread of 0.08 eV. By axis, it is first reached at 0.85 eV across c and 0.94 eV along c.", "Up to 8 eV, the mean ε₂, smoothed, has peaks of 38 at 1.1 eV, 0.70 at 2.1 eV, 4.5 at 3.9 eV and 7.8 at 6.6 eV.", "Light of 589 nm lies above the direct gap, so the index there is the real part of a complex one, which we haven't tested and which can change fast with the wavelength. The mean index rises by 1.1521 from 656 to 486 nm, for an Abbe number of 0.2, which doesn't count, since the crystal absorbs at or near those wavelengths.", "The mean indices, the absorption, its onsets and the efficiency are from n and k averaged over the three principal polarisations, whose permittivities are the eigenvalues of the complex tensor. The electronic permittivity is the mean of those eigenvalues in the static limit, and so needn't be the mean index squared. At 589 nm the three polarisations have indices of 0.76, 0.76 and 2.03, and coefficients 4πk/λ of 8.0, 8.0 and 5.9 per μm. Where the polarisations differ much, a real film or powder can be far from their mean, depending on its grains' size and orientation.", "Sunlight (AM1.5G) offers 58.1 mA/cm² above the band gap of 0.74 eV, of which a film 500 nm thick on a mirror, with no reflection at its front, absorbs 48.8 by direct transitions. With only the radiative loss of a perfect absorber with that gap, a film's efficiency would be 20.7%. That is as uncertain as the absorption near the edge.", "The shift exceeds the gap that it corrects, so the strength of the absorption near the edge is uncertain. Where that absorption is strong, the index is uncertain too, even at long wavelengths. In a magnet one shift for all transitions is crude, and those within an ion's own shell, which colour many such crystals, are missing. If p, d or f levels of Ir form a band edge, spin–orbit coupling mixes them, which can brighten a weak or forbidden transition, though not one that parity forbids, and can shrink the spread between polarisations. r²SCAN misplaces the f levels of La, so the transitions from or to them are unreliable.", "HSE06 can hold up moments and open a false gap in a compound of a 4d or 5d metal that is really a metal, as many ruthenates and molybdates are.", "The remaining notes are on the crystal's structure and ground state.", "Without a U, the gap in r²SCAN of a compound with moments on an open d shell can be several times too narrow.", "The two runs' gaps are 0.12 eV with the coupling and 0.33 eV without it. The run with the coupling was started afresh, and also from larger moments. The starts ended within 0.1 meV per atom of each other, and the first is given.", "With spin–orbit coupling, Ir's spin density can point many ways within each atom, and r²SCAN has no unique form for that. The run with it takes the locally collinear form, which follows the spin's direction at each point. The gap and Ir's spin can depend strongly on that choice, and on the code. The projected form, which is the DFT code's default and takes only the spin along one axis, tends to give narrower gaps, and the multicollinear form wider ones. None is known to be the most accurate."]}, "run_times": {"this_property": ["HSE06 single point with band energies (18 atoms, 32 k-points, bands at 3 k-points, spin-polarised): 26 s on 16 vCPUs (AMD EPYC).", "PBEsol+U single point, 4 runs (18 atoms, 12 k-points, spin-polarised): 6 to 11 s each on 4 vCPUs (AMD EPYC), summing to 33 s.", "PBEsol+U search for the lowest filling of the orbitals (18 atoms, 12 k-points, spin-polarised, light settings): 29 s on 4 vCPUs (AMD EPYC).", "HSE06 single point with band energies (18 atoms, 32 k-points, bands at 3 k-points, spin-polarised): 2.1 min on 16 vCPUs (AMD EPYC).", "r²SCAN single point with independent-particle optics, 2 runs (18 atoms, 500 k-points, spin-polarised): 35 s (1 k-point for the optics, 66 empty bands) and 13 min (98 empty bands) on 16 vCPUs (AMD EPYC).", "Together these used 4.3 vCPU-hours."]}}